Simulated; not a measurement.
{"material": "amorphous SiO₂/largely crystalline HfO₂ with an oxide layer of 75% Nb and 25% Mo", "family": "dipole layers between amorphous silica and largely crystalline hafnia", "design": {"dopant": "Mo", "codopant": "Nb", "share": 75}, "added_cations_1e14_per_cm2": {"Mo": 1.81, "Nb": 5.44}, "method": "Learned potentials made this structure. NEP89 quenched the two films, and PET-MAD relaxed them, and then, with every mass set to 25 u, melted the middle of the stack at 5000 K, held it at 3200 K for 4.5 ps, cooled it to 1400 K in 9 ps and then to 100 K, and relaxed it. r²SCAN at 500 eV (PAW, Γ point, dipole correction) then relaxed it for up to 12 steps, towards 0.12 eV/Å. Atoms tagged 0 stayed where the potentials put them, and those tagged 2 moved as one body. The undoped stacks' and crystalline oxides' values were calculated beforehand in the DFT code, with the same PAW files. A threshold shift is the vacuum step of a blank, which is the same stack with a layer of HfO₂, less this stack's.", "check_against_measurements": "This method missed its check: for six elements, differences between mean shifts were 0.32 V off, where 0.25 was allowed and predicting no change gives 0.44. That supports a large change's direction, and not its size. The other quantities are unchecked. No measured shift was compared for Mo. No measured shift was compared for Nb.", "limits": "There is no silicon channel, gate metal or fixed charge, and the layer was put at the interface by hand. The potentials have no explicit long-range electrostatics. PET-MAD's energies favour large dipoles more than r²SCAN's do, so it probably exaggerates differences between layers. The slab's free faces can set its gap. The melt's height is fixed by an assumed volume for each oxide, which the added thickness mostly repeats.", "note": "This is one small glass. Its step scatters from glass to glass by 0.6 to 1.2 V, depending on the layer, so only the mean of many is a prediction. A state's shares are as the DFT code divides it among the atoms, and another division would give other shares.", "zero_of_the_shifts": "The blank only adds HfO₂ to HfO₂, which should shift nothing, yet its vacuum step lies 0.26 ± 0.05 V from that of the stack with no layer, for an unknown cause. So the zero of these shifts is unsure by about that much, and those from the blank were mostly more negative than the measured ones. This layer's mean shift is negative from the blank and positive from the stack with no layer, so the calculation doesn't show which way it moves a threshold.", "threshold_shift_of_all_cells_V": {"mean": -0.178, "standard_error": 0.065, "cells": 124, "mean_from_the_stack_with_no_layer": 0.084}, "r2SCAN": {"vacuum_step_hafnia_less_silica_eV": -1.016, "slab_gap_eV": 2.904, "highest_filled_state_shares": {"O": 0.95, "Si": 0.0, "Hf": 0.05, "Nb": 0.01, "Mo": 0.0}, "lowest_empty_state_shares": {"O": 0.39, "Si": 0.01, "Hf": 0.02, "Nb": 0.01, "Mo": 0.57}, "threshold_shift_V": -0.611, "largest_force_left_eV_per_angstrom": 0.08, "dopants": {"Mo": {"effective_coordination_number": 4.06, "oxygen_bond_angstrom": 1.799, "share_of_its_oxygens_on_Si": 0.22, "share_of_its_oxygens_on_Hf": 0.56}, "Nb": {"effective_coordination_number": 4.97, "oxygen_bond_angstrom": 1.938, "share_of_its_oxygens_on_Si": 0.08, "share_of_its_oxygens_on_Hf": 0.75}}, "Si_O_Si_bridges": 46, "oxygens_on_one_Si": 4, "O_O_bonds": 0}, "structure_from_the_learned_potentials": {"cell_angstrom": [10.5, 10.5, 30.0], "elements": "O O O Si O Si Si Si O O O O O O Si O Si Si O O O O O O Si O Si O O Si Si Si O Si O O O Si Si O O O O O O O O Si O O O Si O Si O O O O O O Si O Si O Si O Si O Si O Si O O O O O O O Hf O O O O O O Hf Hf Hf O Hf O Hf O O Hf O O O O O O O O O O Hf O O Hf O O O O Hf O Hf Hf O O O O Hf O Hf O O Hf O O O Hf Hf O O Hf Hf Hf Hf O Hf Hf O O Hf O O O O O O Nb Nb O Mo O O O Nb O O O O O O O O Mo Nb Nb Nb O O O", "tags": "10100011111111100111100011000101010111110011101110101110000000100111000011211211212212221111122212121121122211221111222221211221111121222221222111111111111111111111111111111", "positions_angstrom": [[5.809, 8.007, 11.476], [4.009, 0.845, 5.725], [1.21, 2.95, 12.335], [4.506, 9.771, 5.84], [3.148, 3.468, 6.192], [2.521, 4.906, 6.788], [3.394, 5.166, 9.746], [9.181, 2.945, 9.212], [5.33, 10.463, 12.455], [10.053, 9.308, 12.676], [0.548, 0.992, 13.957], [8.452, 7.319, 12.276], [1.866, 5.197, 10.29], [7.661, 9.846, 11.785], [5.335, 1.588, 12.331], [4.399, 2.02, 8.085], [7.486, 9.611, 6.031], [4.077, 2.364, 9.661], [4.44, 2.25, 13.501], [2.542, 2.075, 10.045], [9.193, 8.672, 10.137], [7.993, 0.663, 5.89], [10.472, 0.589, 6.274], [8.596, 8.468, 5.617], [6.123, 9.578, 11.353], [7.03, 5.943, 10.499], [9.773, 7.464, 6.172], [3.448, 8.718, 5.128], [9.188, 4.302, 8.302], [1.216, 2.075, 10.938], [3.411, 1.947, 6.787], [8.348, 5.922, 11.467], [0.634, 7.739, 5.283], [0.098, 2.494, 13.473], [2.069, 1.305, 7.445], [1.045, 0.522, 11.422], [3.892, 7.13, 13.185], [8.868, 8.795, 11.728], [0.83, 6.33, 10.794], [8.035, 3.047, 10.347], [2.666, 6.396, 6.08], [0.243, 10.16, 8.67], [9.803, 5.772, 10.715], [4.309, 3.9, 10.068], [9.259, 2.232, 12.584], [9.349, 5.873, 6.1], [5.866, 9.868, 9.765], [0.796, 10.32, 12.862], [1.029, 7.698, 9.917], [8.902, 1.745, 8.168], [5.002, 1.665, 10.752], [9.834, 4.478, 6.813], [4.212, 6.317, 10.498], [8.038, 3.067, 11.971], [0.07, 2.633, 9.956], [1.863, 9.152, 6.968], [10.144, 7.732, 7.749], [6.03, 9.548, 5.258], [9.42, 3.087, 6.008], [0.948, 4.583, 6.962], [9.185, 1.55, 6.568], [3.348, 5.159, 8.146], [5.709, 6.882, 10.321], [7.209, 9.273, 7.594], [2.166, 7.961, 5.854], [6.73, 2.366, 12.552], [10.422, 8.599, 9.094], [8.167, 4.635, 12.452], [1.078, 0.036, 7.33], [4.611, 9.432, 7.437], [5.838, 8.989, 8.392], [5.655, 7.423, 8.78], [6.084, 5.855, 19.076], [10.26, 3.521, 14.651], [1.662, 4.269, 24.819], [8.321, 0.791, 20.863], [0.721, 2.985, 19.215], [4.1, 0.76, 24.869], [4.508, 0.643, 19.385], [8.728, 9.327, 19.152], [1.697, 2.522, 22.863], [0.743, 9.523, 19.12], [1.66, 0.769, 24.816], [6.913, 7.764, 24.82], [3.076, 0.694, 17.6], [5.538, 4.263, 23.346], [0.29, 4.266, 23.344], [8.206, 6.012, 24.444], [5.757, 0.81, 21.192], [7.252, 2.379, 20.731], [2.096, 6.83, 15.154], [1.037, 6.254, 17.058], [7.541, 5.8, 16.254], [4.103, 4.262, 24.87], [5.538, 0.761, 23.347], [9.351, 0.765, 24.872], [5.662, 1.764, 16.277], [1.699, 9.514, 22.862], [7.865, 3.164, 16.04], [9.354, 4.264, 24.869], [2.935, 2.674, 15.703], [10.048, 7.783, 17.657], [9.669, 2.517, 23.054], [0.512, 7.796, 21.135], [0.703, 0.794, 21.277], [8.204, 9.512, 24.445], [9.674, 9.517, 23.056], [4.421, 2.512, 23.056], [7.295, 9.606, 20.713], [8.4, 4.172, 20.983], [6.948, 6.014, 22.86], [9.672, 6.014, 23.05], [0.461, 4.332, 21.216], [4.541, 4.234, 19.548], [2.382, 7.661, 17.616], [1.9, 2.53, 17.493], [8.203, 2.514, 24.447], [4.423, 9.511, 23.054], [6.949, 9.508, 22.863], [6.913, 4.266, 24.816], [1.662, 7.763, 24.813], [4.629, 7.697, 19.421], [1.699, 6.011, 22.857], [7.22, 5.988, 20.758], [8.794, 6.009, 19.388], [4.423, 6.012, 23.054], [0.287, 0.768, 23.346], [3.065, 7.795, 20.912], [5.05, 4.079, 17.523], [1.048, 9.586, 16.277], [1.906, 9.564, 20.738], [1.896, 2.449, 20.808], [9.354, 7.762, 24.866], [5.83, 4.196, 21.127], [0.29, 7.763, 23.341], [5.541, 7.761, 23.347], [2.954, 6.011, 24.442], [2.953, 2.513, 24.445], [4.103, 7.761, 24.87], [2.054, 6.007, 20.77], [2.954, 9.51, 24.444], [6.946, 2.512, 22.864], [6.91, 0.763, 24.816], [10.022, 10.108, 17.606], [5.876, 9.54, 19.276], [1.202, 6.678, 12.36], [0.312, 1.371, 17.278], [1.928, 4.522, 17.172], [3.711, 9.226, 15.741], [8.388, 2.911, 18.866], [4.632, 2.987, 15.28], [9.776, 7.755, 19.558], [3.545, 5.929, 19.328], [2.326, 7.516, 13.584], [9.869, 4.6, 17.466], [3.325, 2.586, 19.135], [0.712, 5.986, 19.222], [7.303, 2.045, 17.372], [10.186, 6.178, 15.426], [3.441, 9.359, 19.039], [5.059, 7.307, 17.285], [3.137, 0.718, 20.832], [5.78, 7.595, 21.122], [8.306, 7.771, 20.979], [3.042, 4.208, 21.054], [5.075, 4.853, 15.152], [2.656, 9.401, 17.045], [9.166, 4.726, 15.8], [9.781, 4.279, 19.586], [5.76, 5.704, 16.814], [2.037, 9.348, 13.304], [6.022, 2.088, 19.01], [8.164, 0.476, 17.127]]}, "structure_after_r2SCAN": {"cell_angstrom": [10.5, 10.5, 30.0], "elements": "O O O Si O Si Si Si O O O O O O Si O Si Si O O O O O O Si O Si O O Si Si Si O Si O O O Si Si O O O O O O O O Si O O O Si O Si O O O O O O Si O Si O Si O Si O Si O Si O O O O O O O Hf O O O O O O Hf Hf Hf O Hf O Hf O O Hf O O O O O O O O O O Hf O O Hf O O O O Hf O Hf Hf O O O O Hf O Hf O O Hf O O O Hf Hf O O Hf Hf Hf Hf O Hf Hf O O Hf O O O O O O Nb Nb O Mo O O O Nb O O O O O O O O Mo Nb Nb Nb O O O", "tags": "10100011111111100111100011000101010111110011101110101110000000100111000011211211212212221111122212121121122211221111222221211221111121222221222111111111111111111111111111111", "positions_angstrom": [[5.764, 7.987, 11.457], [4.009, 0.845, 5.725], [1.195, 2.828, 12.283], [4.506, 9.771, 5.84], [3.148, 3.468, 6.192], [2.521, 4.906, 6.788], [3.331, 5.157, 9.749], [9.207, 2.944, 9.202], [5.258, 10.472, 12.387], [9.99, 9.209, 12.672], [0.54, 0.844, 13.868], [8.351, 7.289, 12.294], [1.799, 5.228, 10.246], [7.607, 9.815, 11.795], [5.322, 1.589, 12.219], [4.399, 2.02, 8.085], [7.486, 9.611, 6.031], [4.067, 2.311, 9.656], [4.274, 2.279, 13.218], [2.592, 1.835, 10.09], [9.133, 8.644, 10.124], [7.993, 0.663, 5.89], [10.472, 0.589, 6.274], [8.596, 8.468, 5.617], [6.078, 9.555, 11.338], [7.006, 5.894, 10.526], [9.773, 7.464, 6.172], [3.448, 8.718, 5.128], [9.188, 4.302, 8.302], [1.204, 1.965, 10.882], [3.411, 1.947, 6.787], [8.322, 5.885, 11.503], [0.634, 7.739, 5.283], [0.074, 2.334, 13.389], [2.069, 1.305, 7.445], [0.876, 0.428, 11.309], [3.943, 7.023, 13.235], [8.798, 8.746, 11.72], [0.819, 6.372, 10.831], [8.064, 3.07, 10.338], [2.666, 6.396, 6.08], [0.243, 10.16, 8.67], [9.792, 5.782, 10.788], [4.135, 3.84, 10.124], [9.241, 2.116, 12.478], [9.349, 5.873, 6.1], [5.852, 9.858, 9.755], [0.766, 10.188, 12.748], [0.994, 7.728, 9.926], [8.902, 1.745, 8.168], [5.175, 1.695, 10.618], [9.834, 4.478, 6.813], [4.205, 6.276, 10.482], [8.027, 3.008, 11.955], [0.137, 2.637, 9.872], [1.863, 9.152, 6.968], [10.144, 7.732, 7.749], [6.03, 9.548, 5.258], [9.42, 3.087, 6.008], [0.948, 4.583, 6.962], [9.185, 1.55, 6.568], [3.348, 5.159, 8.146], [5.695, 6.85, 10.313], [7.209, 9.273, 7.594], [2.166, 7.961, 5.854], [6.712, 2.339, 12.558], [10.389, 8.607, 9.101], [8.163, 4.575, 12.505], [1.078, 0.036, 7.33], [4.611, 9.432, 7.437], [5.838, 8.989, 8.392], [5.655, 7.423, 8.78], [5.638, 5.454, 18.595], [10.141, 3.284, 14.593], [1.143, 3.952, 24.372], [7.822, 0.493, 20.432], [0.228, 2.678, 18.758], [3.582, 0.443, 24.422], [4.063, 0.377, 18.985], [8.253, 9.019, 18.744], [1.178, 2.206, 22.416], [0.285, 9.241, 18.661], [1.142, 0.452, 24.369], [6.394, 7.447, 24.373], [2.638, 0.351, 17.029], [5.019, 3.946, 22.899], [-0.229, 3.949, 22.897], [7.688, 5.696, 23.997], [5.26, 0.515, 20.741], [6.784, 2.102, 20.302], [1.897, 6.412, 14.972], [0.64, 5.961, 16.67], [7.14, 5.605, 15.839], [3.584, 3.945, 24.423], [5.019, 0.445, 22.9], [8.832, 0.448, 24.425], [5.234, 1.519, 15.888], [1.18, 9.197, 22.415], [7.499, 2.925, 15.629], [8.835, 3.947, 24.423], [2.505, 2.499, 15.288], [9.572, 7.463, 17.258], [9.151, 2.2, 22.607], [0.002, 7.517, 20.704], [0.196, 0.483, 20.82], [7.686, 9.195, 23.998], [9.156, 9.2, 22.609], [3.903, 2.195, 22.61], [6.81, 9.3, 20.276], [7.922, 3.88, 20.575], [6.429, 5.698, 22.414], [9.154, 5.698, 22.604], [-0.022, 4.008, 20.778], [4.069, 3.889, 19.07], [1.954, 7.383, 17.372], [1.409, 2.228, 17.024], [7.685, 2.197, 24.0], [3.904, 9.194, 22.607], [6.43, 9.192, 22.416], [6.394, 3.949, 24.37], [1.144, 7.446, 24.366], [4.077, 7.433, 18.976], [1.18, 5.694, 22.411], [6.709, 5.673, 20.318], [8.286, 5.711, 18.968], [3.904, 5.695, 22.607], [-0.232, 0.451, 22.9], [2.547, 7.498, 20.457], [4.6, 3.782, 17.02], [0.547, 9.164, 15.859], [1.405, 9.284, 20.3], [1.386, 2.13, 20.356], [8.836, 7.445, 24.419], [5.328, 3.887, 20.681], [-0.229, 7.446, 22.895], [5.022, 7.444, 22.9], [2.435, 5.694, 23.995], [2.434, 2.197, 23.998], [3.584, 7.444, 24.423], [1.597, 5.672, 20.344], [2.436, 9.194, 23.997], [6.428, 2.196, 22.417], [6.391, 0.446, 24.37], [9.502, 9.762, 17.176], [5.387, 9.245, 18.85], [1.287, 6.729, 12.339], [-0.137, 0.988, 16.879], [1.481, 4.228, 16.885], [3.118, 8.725, 15.284], [7.944, 2.649, 18.44], [4.225, 2.897, 15.04], [9.281, 7.422, 19.153], [3.109, 5.608, 18.926], [2.403, 7.476, 13.664], [9.402, 4.413, 17.066], [2.833, 2.24, 18.637], [0.225, 5.693, 18.845], [6.868, 1.787, 16.914], [9.843, 5.95, 15.004], [2.944, 9.144, 18.63], [4.646, 7.108, 16.911], [2.648, 0.442, 20.405], [5.26, 7.258, 20.653], [7.797, 7.461, 20.556], [2.565, 3.857, 20.58], [4.662, 4.766, 14.808], [2.13, 9.093, 16.669], [8.769, 4.539, 15.368], [9.305, 3.98, 19.148], [5.383, 5.514, 16.452], [2.042, 9.253, 13.046], [5.559, 1.85, 18.586], [7.688, 0.193, 16.698]]}, "run_times": ["melt and quench of 2 cells with the learned potential PET-MAD, 64 runs (173 atoms): 2,499 to 8,274 s each on 4 vCPUs (AMD EPYC, Intel Xeon).", "r²SCAN relaxation, 127 runs (173 atoms): 129 to 1,338 s each on 16 vCPUs (AMD EPYC, Intel Xeon).", "HSE06 single point, 4 runs (173 atoms): 445 to 1,099 s each on 16 vCPUs (AMD EPYC, Intel Xeon)."]}